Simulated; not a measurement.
{"material": "amorphous B₀.₆Si₀.₄O₁.₀₃N₀.₄₄ on 4H-SiC", "family": "amorphous insulators on GaN and silicon carbide", "design": {"channel": "4H-SiC", "host": "B", "guest": "Si", "share": 0.4, "nitrogen": 0.3}, "what": "one periodic stack of amorphous B₀.₆Si₀.₄O₁.₀₃N₀.₄₄ and 4H-SiC(0001), with two interfaces", "formula": "B30C120H24N26O58Si140", "method": "Quenched from the melt with the learned potential PET-MAD, and partly relaxed in r²SCAN with the channel's inner planes held. The barriers use this stack's line-up, HSE06 edges for the channel, and dielectric-dependent PBE0 edges for the vibrating glass. The channel is two mirrored halves, whose backs are capped with hydrogen and face each other across a gap.", "check_against_measurements": {"summary": "Barriers for holes were compared with 18 photoemission values from three groups, mostly of simple oxides on GaN. A change of insulator within one group's values was 0.63 eV off, against 1.03 eV for predicting no change, but among the metal oxides alone it was hardly better than predicting no change. Barriers for electrons failed the same check (1.6 eV off, no better than no change), and oxynitrides, the interface's own dipole and the other properties are unchecked.", "properties": {"barrier for holes": {"bar": "missed, with an error in a change of 0.63 eV, where 0.5 was allowed and predicting no change gives 1.03", "least_change_taken_as_resolved": "0.65 eV"}}, "failed": {"barrier for electrons": "an error in a change of 1.63 eV, against a bar of 0.50 and 1.60 for predicting no change"}}, "known_limit": "Against 12 measured cases on GaN and SiC, ten of this method's conduction edges were within about 0.8 eV, as often high as low. MgO's was about 3 eV too low, and that of an oxide of Al and Ti 1.5 eV too high. So a change in the barrier for electrons between insulators was no better than predicting none.", "caveats": ["By our own rule, a cell is partly crystallised if its cations' strongest Bragg peak is over half a perfect crystal's. Glassy ones have 0.15 to 0.4 of it, and some lie between.", "The hybrid's gaps of these glasses can miss those of real films by about 2 eV either way. Silica's is 9.9 eV against a measured 8.9 (Afanas'ev and Stesmans, 2000), and MgO's barriers on GaN are 2.3 eV for holes and 0.1 for electrons, against a measured 1.2 and 2.8 (Supardan and colleagues, 2019)."], "quench_ps": 13.8, "partly_crystallised": false, "strongest_bragg_peak_of_the_cations": 0.201, "barriers_ev": {"electrons": 4.298, "holes": 0.43}, "r2scan_gap_at_one_k_point_ev": 0.181, "largest_force_left_ev_angstrom": 0.061, "structure_from_learned_potential": {"lattice_angstrom": [[9.228, 5.328, 0.0], [-9.228, 5.328, 0.0], [0.0, 0.0, 46.392]], "sites_fractional": [["Si", 0.9946, 0.4932, 0.5911], ["Si", 0.1579, 0.8296, 0.5894], ["Si", 0.0, 0.007, 0.5896], ["Si", 0.1726, 0.3402, 0.588], ["Si", 0.332, 0.6607, 0.5912], ["Si", 0.3289, 0.1628, 0.5895], ["Si", 0.5108, 0.5016, 0.5909], ["Si", 0.6698, 0.8383, 0.5914], ["Si", 0.4888, 0.9948, 0.5912], ["Si", 0.6662, 0.3276, 0.5901], ["Si", 0.837, 0.6705, 0.5883], ["Si", 0.8345, 0.1646, 0.5882], ["C", 0.1634, 0.6625, 0.5787], ["C", 0.3264, 0.9955, 0.576], ["C", 0.1675, 0.1699, 0.5765], ["C", 0.3433, 0.5033, 0.5764], ["C", 0.4982, 0.8317, 0.5792], ["C", 0.5, 0.3305, 0.5781], ["C", 0.67, 0.6707, 0.5776], ["C", 0.8324, 0.9988, 0.5759], ["C", 0.6621, 0.1604, 0.5771], ["C", 0.8318, 0.4996, 0.5772], ["C", 0.9981, 0.8368, 0.5763], ["C", 0.0015, 0.3345, 0.5758], ["Si", 0.166, 0.6655, 0.5368], ["Si", 0.3322, 0.999, 0.5358], ["Si", 0.1667, 0.1671, 0.5359], ["Si", 0.3358, 0.501, 0.536], ["Si", 0.4998, 0.8332, 0.537], ["Si", 0.4998, 0.3327, 0.5365], ["Si", 0.667, 0.6677, 0.5362], ["Si", 0.8329, 0.9995, 0.5357], ["Si", 0.6651, 0.1651, 0.5363], ["Si", 0.8332, 0.4997, 0.5361], ["Si", 0.9997, 0.8343, 0.5356], ["Si", 0.0003, 0.334, 0.5357], ["C", 0.1667, 0.5, 0.523], ["C", 0.3333, 0.8333, 0.523], ["C", 0.1667, 1.0, 0.523], ["C", 0.3333, 0.3333, 0.523], ["C", 0.5, 0.6667, 0.523], ["C", 0.5, 0.1667, 0.523], ["C", 0.6667, 0.5, 0.523], ["C", 0.8333, 0.8333, 0.523], ["C", 0.6667, 1.0, 0.523], ["C", 0.8333, 0.3333, 0.523], ["C", 0.0, 0.6667, 0.523], ["C", 0.0, 0.1667, 0.523], ["Si", 0.1667, 0.5, 0.4822], ["Si", 0.3333, 0.8333, 0.4822], ["Si", 0.1667, 1.0, 0.4822], ["Si", 0.3333, 0.3333, 0.4822], ["Si", 0.5, 0.6667, 0.4822], ["Si", 0.5, 0.1667, 0.4822], ["Si", 0.6667, 0.5, 0.4822], ["Si", 0.8333, 0.8333, 0.4822], ["Si", 0.6667, 1.0, 0.4822], ["Si", 0.8333, 0.3333, 0.4822], ["Si", 0.0, 0.6667, 0.4822], ["Si", 0.0, 0.1667, 0.4822], ["C", 0.1667, 0.6667, 0.4686], ["C", 0.3333, 0.0, 0.4686], ["C", 0.1667, 0.1667, 0.4686], ["C", 0.3333, 0.5, 0.4686], ["C", 0.5, 0.8333, 0.4686], ["C", 0.5, 0.3333, 0.4686], ["C", 0.6667, 0.6667, 0.4686], ["C", 0.8333, 0.0, 0.4686], ["C", 0.6667, 0.1667, 0.4686], ["C", 0.8333, 0.5, 0.4686], ["C", 0.0, 0.8333, 0.4686], ["C", 0.0, 0.3333, 0.4686], ["Si", 0.1667, 0.6667, 0.4279], ["Si", 0.3333, 0.0, 0.4279], ["Si", 0.1667, 0.1667, 0.4279], ["Si", 0.3333, 0.5, 0.4279], ["Si", 0.5, 0.8333, 0.4279], ["Si", 0.5, 0.3333, 0.4279], ["Si", 0.6667, 0.6667, 0.4279], ["Si", 0.8333, 0.0, 0.4279], ["Si", 0.6667, 0.1667, 0.4279], ["Si", 0.8333, 0.5, 0.4279], ["Si", 0.0, 0.8333, 0.4279], ["Si", 0.0, 0.3333, 0.4279], ["C", 1.0, 0.5, 0.4144], ["C", 0.1667, 0.8333, 0.4144], ["C", 0.0, 0.0, 0.4144], ["C", 0.1667, 0.3333, 0.4144], ["C", 0.3333, 0.6667, 0.4144], ["C", 0.3333, 0.1667, 0.4144], ["C", 0.5, 0.5, 0.4144], ["C", 0.6667, 0.8333, 0.4144], ["C", 0.5, 1.0, 0.4144], ["C", 0.6667, 0.3333, 0.4144], ["C", 0.8333, 0.6667, 0.4144], ["C", 0.8333, 0.1667, 0.4144], ["Si", 1.0, 0.5, 0.3736], ["Si", 0.1667, 0.8333, 0.3736], ["Si", 0.0, 0.0, 0.3736], ["Si", 0.1667, 0.3333, 0.3736], ["Si", 0.3333, 0.6667, 0.3736], ["Si", 0.3333, 0.1667, 0.3736], ["Si", 0.5, 0.5, 0.3736], ["Si", 0.6667, 0.8333, 0.3736], ["Si", 0.5, 1.0, 0.3736], ["Si", 0.6667, 0.3333, 0.3736], ["Si", 0.8333, 0.6667, 0.3736], ["Si", 0.8333, 0.1667, 0.3736], ["C", 0.1667, 0.6667, 0.36], ["C", 0.3333, 0.0, 0.36], ["C", 0.1667, 0.1667, 0.36], ["C", 0.3333, 0.5, 0.36], ["C", 0.5, 0.8333, 0.36], ["C", 0.5, 0.3333, 0.36], ["C", 0.6667, 0.6667, 0.36], ["C", 0.8333, 0.0, 0.36], ["C", 0.6667, 0.1667, 0.36], ["C", 0.8333, 0.5, 0.36], ["C", 0.0, 0.8333, 0.36], ["C", 0.0, 0.3333, 0.36], ["H", 0.1667, 0.6667, 0.337], ["H", 0.3333, 0.0, 0.337], ["H", 0.1667, 0.1667, 0.337], ["H", 0.3333, 0.5, 0.337], ["H", 0.5, 0.8333, 0.337], ["H", 0.5, 0.3333, 0.337], ["H", 0.6667, 0.6667, 0.337], ["H", 0.8333, 0.0, 0.337], ["H", 0.6667, 0.1667, 0.337], ["H", 0.8333, 0.5, 0.337], ["H", 0.0, 0.8333, 0.337], ["H", 0.0, 0.3333, 0.337], ["Si", 1.0, 0.5038, 0.0023], ["Si", 0.1806, 0.8425, 0.0003], ["Si", 0.9986, 0.9988, 0.9997], ["Si", 0.1606, 0.333, 0.0012], ["Si", 0.3281, 0.6647, 0.0003], ["Si", 0.3386, 0.183, 0.9984], ["Si", 0.5026, 0.5028, 0.0001], ["Si", 0.6652, 0.8301, 0.9996], ["Si", 0.5142, 0.0097, 0.9992], ["Si", 0.6705, 0.3371, 0.9979], ["Si", 0.8437, 0.6696, 0.0004], ["Si", 0.8419, 0.1745, 0.0002], ["C", 0.1681, 0.671, 0.0146], ["C", 0.3445, 0.0136, 0.0116], ["C", 0.1653, 0.1669, 0.0128], ["C", 0.3329, 0.5, 0.013], ["C", 0.4995, 0.8337, 0.0121], ["C", 0.5057, 0.3393, 0.0131], ["C", 0.672, 0.6686, 0.013], ["C", 0.8323, 0.0003, 0.0126], ["C", 0.6745, 0.174, 0.0136], ["C", 0.8328, 0.5015, 0.014], ["C", 0.0086, 0.8383, 0.0134], ["C", 0.0016, 0.3384, 0.0153], ["Si", 0.1669, 0.6674, 0.0549], ["Si", 0.3358, 0.0034, 0.0536], ["Si", 0.1663, 0.1661, 0.054], ["Si", 0.333, 0.4999, 0.0542], ["Si", 0.5001, 0.8336, 0.0539], ["Si", 0.5013, 0.3341, 0.054], ["Si", 0.6677, 0.6668, 0.0542], ["Si", 0.8327, 0.9998, 0.054], ["Si", 0.668, 0.1684, 0.0541], ["Si", 0.8323, 0.4998, 0.0545], ["Si", 0.0017, 0.8343, 0.0543], ["Si", 0.9999, 0.334, 0.0552], ["C", 0.1667, 0.5, 0.0677], ["C", 0.3333, 0.8333, 0.0677], ["C", 0.1667, 1.0, 0.0677], ["C", 0.3333, 0.3333, 0.0677], ["C", 0.5, 0.6667, 0.0677], ["C", 0.5, 0.1667, 0.0677], ["C", 0.6667, 0.5, 0.0677], ["C", 0.8333, 0.8333, 0.0677], ["C", 0.6667, 1.0, 0.0677], ["C", 0.8333, 0.3333, 0.0677], ["C", 0.0, 0.6667, 0.0677], ["C", 0.0, 0.1667, 0.0677], ["Si", 0.1667, 0.5, 0.1085], ["Si", 0.3333, 0.8333, 0.1085], ["Si", 0.1667, 1.0, 0.1085], ["Si", 0.3333, 0.3333, 0.1085], ["Si", 0.5, 0.6667, 0.1085], ["Si", 0.5, 0.1667, 0.1085], ["Si", 0.6667, 0.5, 0.1085], ["Si", 0.8333, 0.8333, 0.1085], ["Si", 0.6667, 1.0, 0.1085], ["Si", 0.8333, 0.3333, 0.1085], ["Si", 0.0, 0.6667, 0.1085], ["Si", 0.0, 0.1667, 0.1085], ["C", 0.1667, 0.6667, 0.1221], ["C", 0.3333, 0.0, 0.1221], ["C", 0.1667, 0.1667, 0.1221], ["C", 0.3333, 0.5, 0.1221], ["C", 0.5, 0.8333, 0.1221], ["C", 0.5, 0.3333, 0.1221], ["C", 0.6667, 0.6667, 0.1221], ["C", 0.8333, 0.0, 0.1221], ["C", 0.6667, 0.1667, 0.1221], ["C", 0.8333, 0.5, 0.1221], ["C", 0.0, 0.8333, 0.1221], ["C", 0.0, 0.3333, 0.1221], ["Si", 0.1667, 0.6667, 0.1628], ["Si", 0.3333, 0.0, 0.1628], ["Si", 0.1667, 0.1667, 0.1628], ["Si", 0.3333, 0.5, 0.1628], ["Si", 0.5, 0.8333, 0.1628], ["Si", 0.5, 0.3333, 0.1628], ["Si", 0.6667, 0.6667, 0.1628], ["Si", 0.8333, 0.0, 0.1628], ["Si", 0.6667, 0.1667, 0.1628], ["Si", 0.8333, 0.5, 0.1628], ["Si", 0.0, 0.8333, 0.1628], ["Si", 0.0, 0.3333, 0.1628], ["C", 1.0, 0.5, 0.1763], ["C", 0.1667, 0.8333, 0.1763], ["C", 0.0, 0.0, 0.1763], ["C", 0.1667, 0.3333, 0.1763], ["C", 0.3333, 0.6667, 0.1763], ["C", 0.3333, 0.1667, 0.1763], ["C", 0.5, 0.5, 0.1763], ["C", 0.6667, 0.8333, 0.1763], ["C", 0.5, 1.0, 0.1763], ["C", 0.6667, 0.3333, 0.1763], ["C", 0.8333, 0.6667, 0.1763], ["C", 0.8333, 0.1667, 0.1763], ["Si", 1.0, 0.5, 0.2171], ["Si", 0.1667, 0.8333, 0.2171], ["Si", 0.0, 0.0, 0.2171], ["Si", 0.1667, 0.3333, 0.2171], ["Si", 0.3333, 0.6667, 0.2171], ["Si", 0.3333, 0.1667, 0.2171], ["Si", 0.5, 0.5, 0.2171], ["Si", 0.6667, 0.8333, 0.2171], ["Si", 0.5, 1.0, 0.2171], ["Si", 0.6667, 0.3333, 0.2171], ["Si", 0.8333, 0.6667, 0.2171], ["Si", 0.8333, 0.1667, 0.2171], ["C", 0.1667, 0.6667, 0.2307], ["C", 0.3333, 0.0, 0.2307], ["C", 0.1667, 0.1667, 0.2307], ["C", 0.3333, 0.5, 0.2307], ["C", 0.5, 0.8333, 0.2307], ["C", 0.5, 0.3333, 0.2307], ["C", 0.6667, 0.6667, 0.2307], ["C", 0.8333, 0.0, 0.2307], ["C", 0.6667, 0.1667, 0.2307], ["C", 0.8333, 0.5, 0.2307], ["C", 0.0, 0.8333, 0.2307], ["C", 0.0, 0.3333, 0.2307], ["H", 0.1667, 0.6667, 0.2538], ["H", 0.3333, 0.0, 0.2538], ["H", 0.1667, 0.1667, 0.2538], ["H", 0.3333, 0.5, 0.2538], ["H", 0.5, 0.8333, 0.2538], ["H", 0.5, 0.3333, 0.2538], ["H", 0.6667, 0.6667, 0.2538], ["H", 0.8333, 0.0, 0.2538], ["H", 0.6667, 0.1667, 0.2538], ["H", 0.8333, 0.5, 0.2538], ["H", 0.0, 0.8333, 0.2538], ["H", 0.0, 0.3333, 0.2538], ["O", 0.5524, 0.0148, 0.8766], ["Si", 0.1805, 0.351, 0.9022], ["Si", 0.2995, 0.9887, 0.6385], ["O", 0.9696, 0.9746, 0.964], ["O", 0.1929, 0.3684, 0.6226], ["O", 0.3655, 0.1662, 0.889], ["O", 0.8221, 0.4924, 0.9219], ["O", 0.7904, 0.4257, 0.7608], ["O", 0.5165, 0.0279, 0.7964], ["N", 0.1722, 0.0232, 0.8527], ["O", 0.992, 0.51, 0.9673], ["O", 0.6857, 0.3184, 0.6252], ["Si", 0.7009, 0.1741, 0.7002], ["N", 0.7727, 0.077, 0.7165], ["Si", 0.6928, 0.5954, 0.6483], ["O", 0.6904, 0.1814, 0.9149], ["N", 0.0852, 0.8027, 0.7994], ["B", 0.09, 0.769, 0.7706], ["N", 0.5677, 0.6699, 0.9172], ["Si", 0.4006, 0.8826, 0.8873], ["B", 0.8286, 0.0866, 0.8497], ["O", 0.3244, 0.8384, 0.7066], ["N", 0.1652, 0.2222, 0.7543], ["Si", 0.0771, 0.1733, 0.7862], ["O", 0.5717, 0.3728, 0.9171], ["Si", 0.9493, 0.5958, 0.9437], ["N", 0.6594, 0.7919, 0.9608], ["B", 0.5554, 0.5654, 0.7616], ["B", 0.0021, 0.7522, 0.6423], ["B", 0.0039, 0.6714, 0.8179], ["O", 0.0525, 0.2341, 0.6659], ["Si", 0.6394, 0.1391, 0.8186], ["B", 0.3764, 0.3572, 0.9488], ["O", 0.9626, 0.4046, 0.7305], ["O", 0.1526, 0.2525, 0.8737], ["B", 0.0744, 0.5006, 0.7466], ["Si", 0.1635, 0.8834, 0.8331], ["O", 0.6865, 0.8532, 0.6266], ["O", 0.0723, 0.8202, 0.7437], ["O", 0.5718, 0.6633, 0.8237], ["O", 0.2685, 0.9156, 0.8845], ["Si", 0.9352, 0.1091, 0.6459], ["O", 0.745, 0.5166, 0.6709], ["N", 0.4075, 0.8279, 0.9222], ["O", 0.5587, 0.5117, 0.6262], ["O", 0.316, 0.1372, 0.6246], ["N", 0.4879, 0.4996, 0.9624], ["N", 0.9025, 0.5311, 0.8075], ["B", 0.472, 0.9041, 0.7129], ["O", 0.1736, 0.2201, 0.8153], ["O", 0.2933, 0.9977, 0.6728], ["N", 0.7418, 0.0592, 0.8234], ["B", 0.6878, 0.0792, 0.8937], ["N", 0.4633, 0.4364, 0.8668], ["O", 0.1283, 0.3188, 0.9665], ["Si", 0.4369, 0.3397, 0.8955], ["B", 0.3185, 0.6539, 0.8182], ["N", 0.1368, 0.8368, 0.6269], ["O", 0.3178, 0.6287, 0.6263], ["Si", 0.8461, 0.823, 0.9498], ["O", 0.3318, 0.9325, 0.8288], ["O", 0.68, 0.7167, 0.6666], ["O", 0.2012, 0.505, 0.7506], ["Si", 0.113, 0.1435, 0.8473], ["O", 0.9908, 0.0581, 0.7136], ["B", 0.6863, 0.3953, 0.9326], ["O", 0.9838, 0.7231, 0.6706], ["B", 0.6544, 0.6216, 0.8079], ["N", 0.7002, 0.5468, 0.8263], ["N", 0.6741, 0.3188, 0.9606], ["N", 0.8689, 0.6837, 0.9628], ["O", 0.1032, 0.6769, 0.9259], ["O", 0.5423, 0.8653, 0.7314], ["O", 0.7984, 0.2652, 0.6721], ["B", 0.1658, 0.343, 0.6807], ["O", 0.6938, 0.9626, 0.9108], ["O", 0.2175, 0.8494, 0.9657], ["Si", 0.5697, 0.8296, 0.9278], ["B", 0.2808, 0.5957, 0.866], ["Si", 0.6983, 0.1764, 0.9492], ["B", 0.7252, 0.8525, 0.6554], ["B", 0.2515, 0.493, 0.6391], ["O", 0.3394, 0.2302, 0.9641], ["N", 0.8241, 0.9814, 0.6704], ["O", 0.7129, 0.9754, 0.7667], ["N", 0.0401, 0.6126, 0.7604], ["O", 0.4398, 0.9781, 0.626], ["N", 0.6802, 0.3, 0.8242], ["Si", 0.5972, 0.5747, 0.8521], ["B", 0.8722, 0.6067, 0.6866], ["O", 0.9651, 0.4647, 0.6268], ["N", 0.5268, 0.0372, 0.6954], ["N", 0.8586, 0.1945, 0.9627], ["N", 0.3198, 0.352, 0.9202], ["O", 0.6694, 0.6379, 0.7776], ["Si", 0.2682, 0.4012, 0.7409], ["B", 0.5634, 0.6324, 0.9474], ["O", 0.5634, 0.0264, 0.9645], ["O", 0.0307, 0.2914, 0.9209], ["O", 0.9541, 0.2267, 0.786], ["O", 0.8076, 0.14, 0.8741], ["B", 0.6809, 0.9749, 0.739], ["B", 0.7076, 0.7277, 0.9012], ["B", 0.9016, 0.5131, 0.7776], ["O", 0.3625, 0.7423, 0.8672], ["O", 0.2477, 0.4783, 0.668], ["B", 0.7539, 0.4482, 0.8213], ["O", 0.3075, 0.6597, 0.965], ["N", 0.8468, 0.1736, 0.6247], ["O", 0.0488, 0.7186, 0.8456], ["B", 0.0041, 0.2679, 0.9497], ["O", 0.7063, 0.3027, 0.7184], ["O", 0.9469, 0.0006, 0.7892], ["B", 0.865, 0.0365, 0.7009], ["B", 0.4027, 0.9007, 0.8076], ["Si", 0.8274, 0.0558, 0.7923], ["O", 0.855, 0.6839, 0.6263], ["Si", 0.2573, 0.7521, 0.9438], ["B", 0.2716, 0.0425, 0.8765], ["O", 0.8401, 0.8091, 0.9153], ["O", 0.9383, 0.0561, 0.846], ["O", 0.7125, 0.7075, 0.8731], ["O", 0.22, 0.5093, 0.8889], ["N", 0.4437, 0.4916, 0.7461], ["B", 0.1048, 0.1826, 0.7252], ["B", 0.8288, 0.4185, 0.7312], ["B", 0.9976, 0.676, 0.735], ["Si", 0.8235, 0.3093, 0.6391], ["N", 0.8929, 0.5808, 0.7153], ["B", 0.3732, 0.9666, 0.6908], ["N", 0.3624, 0.7579, 0.7994], ["O", 0.9977, 0.0289, 0.6246], ["O", 0.2609, 0.5466, 0.8368], ["N", 0.1934, 0.314, 0.7086]]}, "structure_after_r2scan": {"lattice_angstrom": [[9.228, 5.328, 0.0], [-9.228, 5.328, 0.0], [0.0, 0.0, 46.392]], "sites_fractional": [["Si", 0.9932, 0.4914, 0.5917], ["Si", 0.1575, 0.8292, 0.5899], ["Si", 0.9987, 0.0064, 0.5902], ["Si", 0.1718, 0.339, 0.5887], ["Si", 0.3308, 0.6595, 0.592], ["Si", 0.3284, 0.1627, 0.5897], ["Si", 0.5101, 0.5007, 0.5914], ["Si", 0.6684, 0.8372, 0.5919], ["Si", 0.4878, 0.9945, 0.5918], ["Si", 0.6653, 0.327, 0.5904], ["Si", 0.836, 0.6697, 0.5888], ["Si", 0.8331, 0.1632, 0.5888], ["C", 0.1626, 0.6618, 0.579], ["C", 0.3262, 0.9953, 0.576], ["C", 0.1665, 0.1691, 0.5767], ["C", 0.3423, 0.5023, 0.5767], ["C", 0.4969, 0.8309, 0.5795], ["C", 0.4994, 0.3301, 0.5781], ["C", 0.6692, 0.67, 0.5776], ["C", 0.8312, 0.9978, 0.576], ["C", 0.6612, 0.1598, 0.5772], ["C", 0.8312, 0.4993, 0.5774], ["C", 0.9974, 0.8364, 0.5765], ["C", 0.0007, 0.3333, 0.5761], ["Si", 0.1658, 0.6652, 0.5371], ["Si", 0.332, 0.9989, 0.536], ["Si", 0.1664, 0.167, 0.5361], ["Si", 0.3359, 0.5008, 0.5363], ["Si", 0.4995, 0.833, 0.5373], ["Si", 0.4997, 0.3327, 0.5367], ["Si", 0.6669, 0.6676, 0.5365], ["Si", 0.8327, 0.9993, 0.536], ["Si", 0.6648, 0.1646, 0.5365], ["Si", 0.8331, 0.4997, 0.5364], ["Si", 0.9995, 0.8343, 0.536], ["Si", 0.0003, 0.3338, 0.536], ["C", 0.1667, 0.5, 0.523], ["C", 0.3333, 0.8333, 0.523], ["C", 0.1667, 1.0, 0.523], ["C", 0.3333, 0.3333, 0.523], ["C", 0.5, 0.6667, 0.523], ["C", 0.5, 0.1667, 0.523], ["C", 0.6667, 0.5, 0.523], ["C", 0.8333, 0.8333, 0.523], ["C", 0.6667, 1.0, 0.523], ["C", 0.8333, 0.3333, 0.523], ["C", 0.0, 0.6667, 0.523], ["C", 0.0, 0.1667, 0.523], ["Si", 0.1667, 0.5, 0.4822], ["Si", 0.3333, 0.8333, 0.4822], ["Si", 0.1667, 1.0, 0.4822], ["Si", 0.3333, 0.3333, 0.4822], ["Si", 0.5, 0.6667, 0.4822], ["Si", 0.5, 0.1667, 0.4822], ["Si", 0.6667, 0.5, 0.4822], ["Si", 0.8333, 0.8333, 0.4822], ["Si", 0.6667, 1.0, 0.4822], ["Si", 0.8333, 0.3333, 0.4822], ["Si", 0.0, 0.6667, 0.4822], ["Si", 0.0, 0.1667, 0.4822], ["C", 0.1667, 0.6667, 0.4686], ["C", 0.3333, 0.0, 0.4686], ["C", 0.1667, 0.1667, 0.4686], ["C", 0.3333, 0.5, 0.4686], ["C", 0.5, 0.8333, 0.4686], ["C", 0.5, 0.3333, 0.4686], ["C", 0.6667, 0.6667, 0.4686], ["C", 0.8333, 0.0, 0.4686], ["C", 0.6667, 0.1667, 0.4686], ["C", 0.8333, 0.5, 0.4686], ["C", 0.0, 0.8333, 0.4686], ["C", 0.0, 0.3333, 0.4686], ["Si", 0.1667, 0.6667, 0.4279], ["Si", 0.3333, 0.0, 0.4279], ["Si", 0.1667, 0.1667, 0.4279], ["Si", 0.3333, 0.5, 0.4279], ["Si", 0.5, 0.8333, 0.4279], ["Si", 0.5, 0.3333, 0.4279], ["Si", 0.6667, 0.6667, 0.4279], ["Si", 0.8333, 0.0, 0.4279], ["Si", 0.6667, 0.1667, 0.4279], ["Si", 0.8333, 0.5, 0.4279], ["Si", 0.0, 0.8333, 0.4279], ["Si", 0.0, 0.3333, 0.4279], ["C", 1.0, 0.5, 0.4144], ["C", 0.1667, 0.8333, 0.4144], ["C", 0.0, 0.0, 0.4144], ["C", 0.1667, 0.3333, 0.4144], ["C", 0.3333, 0.6667, 0.4144], ["C", 0.3333, 0.1667, 0.4144], ["C", 0.5, 0.5, 0.4144], ["C", 0.6667, 0.8333, 0.4144], ["C", 0.5, 1.0, 0.4144], ["C", 0.6667, 0.3333, 0.4144], ["C", 0.8333, 0.6667, 0.4144], ["C", 0.8333, 0.1667, 0.4144], ["Si", 1.0, 0.5, 0.3736], ["Si", 0.1667, 0.8333, 0.3736], ["Si", 0.0, 0.0, 0.3736], ["Si", 0.1667, 0.3333, 0.3736], ["Si", 0.3333, 0.6667, 0.3736], ["Si", 0.3333, 0.1667, 0.3736], ["Si", 0.5, 0.5, 0.3736], ["Si", 0.6667, 0.8333, 0.3736], ["Si", 0.5, 1.0, 0.3736], ["Si", 0.6667, 0.3333, 0.3736], ["Si", 0.8333, 0.6667, 0.3736], ["Si", 0.8333, 0.1667, 0.3736], ["C", 0.1667, 0.6667, 0.36], ["C", 0.3333, 0.0, 0.36], ["C", 0.1667, 0.1667, 0.36], ["C", 0.3333, 0.5, 0.36], ["C", 0.5, 0.8333, 0.36], ["C", 0.5, 0.3333, 0.36], ["C", 0.6667, 0.6667, 0.36], ["C", 0.8333, 0.0, 0.36], ["C", 0.6667, 0.1667, 0.36], ["C", 0.8333, 0.5, 0.36], ["C", 0.0, 0.8333, 0.36], ["C", 0.0, 0.3333, 0.36], ["H", 0.1667, 0.6667, 0.337], ["H", 0.3333, 0.0, 0.337], ["H", 0.1667, 0.1667, 0.337], ["H", 0.3333, 0.5, 0.337], ["H", 0.5, 0.8333, 0.337], ["H", 0.5, 0.3333, 0.337], ["H", 0.6667, 0.6667, 0.337], ["H", 0.8333, 0.0, 0.337], ["H", 0.6667, 0.1667, 0.337], ["H", 0.8333, 0.5, 0.337], ["H", 0.0, 0.8333, 0.337], ["H", 0.0, 0.3333, 0.337], ["Si", 0.9976, 0.5004, 0.0024], ["Si", 0.1785, 0.8387, 0.0003], ["Si", 0.9958, 0.9946, 0.9996], ["Si", 0.1583, 0.3294, 0.0013], ["Si", 0.3252, 0.6612, 0.0005], ["Si", 0.3358, 0.1782, 0.9988], ["Si", 0.4994, 0.4984, 0.0003], ["Si", 0.6625, 0.8263, 0.9996], ["Si", 0.5113, 0.0055, 0.9994], ["Si", 0.6674, 0.3318, 0.9982], ["Si", 0.8416, 0.6658, 0.0005], ["Si", 0.8393, 0.1705, 0.0004], ["C", 0.1657, 0.6676, 0.0149], ["C", 0.3422, 0.01, 0.0119], ["C", 0.1627, 0.1632, 0.013], ["C", 0.3306, 0.497, 0.0133], ["C", 0.4971, 0.8301, 0.0124], ["C", 0.5034, 0.3357, 0.0135], ["C", 0.6699, 0.6653, 0.0132], ["C", 0.8304, 0.9971, 0.0129], ["C", 0.6719, 0.1699, 0.014], ["C", 0.8305, 0.4978, 0.0142], ["C", 0.007, 0.8353, 0.0134], ["C", 0.9997, 0.3357, 0.0154], ["Si", 0.1663, 0.6668, 0.0548], ["Si", 0.3354, 0.0028, 0.0535], ["Si", 0.1656, 0.1652, 0.0539], ["Si", 0.3324, 0.4992, 0.0541], ["Si", 0.4996, 0.8328, 0.0538], ["Si", 0.5011, 0.3336, 0.054], ["Si", 0.6674, 0.6661, 0.054], ["Si", 0.8323, 0.9992, 0.0539], ["Si", 0.6677, 0.1678, 0.0542], ["Si", 0.8318, 0.4991, 0.0544], ["Si", 0.0017, 0.8339, 0.0541], ["Si", 0.9995, 0.3337, 0.055], ["C", 0.1667, 0.5, 0.0677], ["C", 0.3333, 0.8333, 0.0677], ["C", 0.1667, 1.0, 0.0677], ["C", 0.3333, 0.3333, 0.0677], ["C", 0.5, 0.6667, 0.0677], ["C", 0.5, 0.1667, 0.0677], ["C", 0.6667, 0.5, 0.0677], ["C", 0.8333, 0.8333, 0.0677], ["C", 0.6667, 1.0, 0.0677], ["C", 0.8333, 0.3333, 0.0677], ["C", 0.0, 0.6667, 0.0677], ["C", 0.0, 0.1667, 0.0677], ["Si", 0.1667, 0.5, 0.1085], ["Si", 0.3333, 0.8333, 0.1085], ["Si", 0.1667, 1.0, 0.1085], ["Si", 0.3333, 0.3333, 0.1085], ["Si", 0.5, 0.6667, 0.1085], ["Si", 0.5, 0.1667, 0.1085], ["Si", 0.6667, 0.5, 0.1085], ["Si", 0.8333, 0.8333, 0.1085], ["Si", 0.6667, 1.0, 0.1085], ["Si", 0.8333, 0.3333, 0.1085], ["Si", 0.0, 0.6667, 0.1085], ["Si", 0.0, 0.1667, 0.1085], ["C", 0.1667, 0.6667, 0.1221], ["C", 0.3333, 0.0, 0.1221], ["C", 0.1667, 0.1667, 0.1221], ["C", 0.3333, 0.5, 0.1221], ["C", 0.5, 0.8333, 0.1221], ["C", 0.5, 0.3333, 0.1221], ["C", 0.6667, 0.6667, 0.1221], ["C", 0.8333, 0.0, 0.1221], ["C", 0.6667, 0.1667, 0.1221], ["C", 0.8333, 0.5, 0.1221], ["C", 0.0, 0.8333, 0.1221], ["C", 0.0, 0.3333, 0.1221], ["Si", 0.1667, 0.6667, 0.1628], ["Si", 0.3333, 0.0, 0.1628], ["Si", 0.1667, 0.1667, 0.1628], ["Si", 0.3333, 0.5, 0.1628], ["Si", 0.5, 0.8333, 0.1628], ["Si", 0.5, 0.3333, 0.1628], ["Si", 0.6667, 0.6667, 0.1628], ["Si", 0.8333, 0.0, 0.1628], ["Si", 0.6667, 0.1667, 0.1628], ["Si", 0.8333, 0.5, 0.1628], ["Si", 0.0, 0.8333, 0.1628], ["Si", 0.0, 0.3333, 0.1628], ["C", 1.0, 0.5, 0.1763], ["C", 0.1667, 0.8333, 0.1763], ["C", 0.0, 0.0, 0.1763], ["C", 0.1667, 0.3333, 0.1763], ["C", 0.3333, 0.6667, 0.1763], ["C", 0.3333, 0.1667, 0.1763], ["C", 0.5, 0.5, 0.1763], ["C", 0.6667, 0.8333, 0.1763], ["C", 0.5, 1.0, 0.1763], ["C", 0.6667, 0.3333, 0.1763], ["C", 0.8333, 0.6667, 0.1763], ["C", 0.8333, 0.1667, 0.1763], ["Si", 1.0, 0.5, 0.2171], ["Si", 0.1667, 0.8333, 0.2171], ["Si", 0.0, 0.0, 0.2171], ["Si", 0.1667, 0.3333, 0.2171], ["Si", 0.3333, 0.6667, 0.2171], ["Si", 0.3333, 0.1667, 0.2171], ["Si", 0.5, 0.5, 0.2171], ["Si", 0.6667, 0.8333, 0.2171], ["Si", 0.5, 1.0, 0.2171], ["Si", 0.6667, 0.3333, 0.2171], ["Si", 0.8333, 0.6667, 0.2171], ["Si", 0.8333, 0.1667, 0.2171], ["C", 0.1667, 0.6667, 0.2307], ["C", 0.3333, 0.0, 0.2307], ["C", 0.1667, 0.1667, 0.2307], ["C", 0.3333, 0.5, 0.2307], ["C", 0.5, 0.8333, 0.2307], ["C", 0.5, 0.3333, 0.2307], ["C", 0.6667, 0.6667, 0.2307], ["C", 0.8333, 0.0, 0.2307], ["C", 0.6667, 0.1667, 0.2307], ["C", 0.8333, 0.5, 0.2307], ["C", 0.0, 0.8333, 0.2307], ["C", 0.0, 0.3333, 0.2307], ["H", 0.1667, 0.6667, 0.2538], ["H", 0.3333, 0.0, 0.2538], ["H", 0.1667, 0.1667, 0.2538], ["H", 0.3333, 0.5, 0.2538], ["H", 0.5, 0.8333, 0.2538], ["H", 0.5, 0.3333, 0.2538], ["H", 0.6667, 0.6667, 0.2538], ["H", 0.8333, 0.0, 0.2538], ["H", 0.6667, 0.1667, 0.2538], ["H", 0.8333, 0.5, 0.2538], ["H", 0.0, 0.8333, 0.2538], ["H", 0.0, 0.3333, 0.2538], ["O", 0.5471, 0.004, 0.8771], ["Si", 0.1745, 0.3403, 0.9024], ["Si", 0.2985, 0.991, 0.639], ["O", 0.9623, 0.9659, 0.9642], ["O", 0.1927, 0.3665, 0.6232], ["O", 0.3508, 0.1433, 0.8933], ["O", 0.8146, 0.483, 0.9225], ["O", 0.784, 0.422, 0.7611], ["O", 0.5108, 0.0134, 0.7969], ["N", 0.1698, 0.011, 0.8538], ["O", 0.9864, 0.5042, 0.9675], ["O", 0.683, 0.3162, 0.6253], ["Si", 0.6908, 0.1718, 0.7006], ["N", 0.7565, 0.0688, 0.7166], ["Si", 0.6919, 0.5934, 0.6487], ["O", 0.6867, 0.1733, 0.9149], ["N", 0.0815, 0.7933, 0.8007], ["B", 0.0841, 0.7631, 0.7718], ["N", 0.5615, 0.6591, 0.9175], ["Si", 0.3959, 0.869, 0.8871], ["B", 0.8235, 0.0704, 0.8502], ["O", 0.3065, 0.8562, 0.7108], ["N", 0.1593, 0.2161, 0.755], ["Si", 0.0731, 0.1623, 0.7872], ["O", 0.5617, 0.3598, 0.9185], ["Si", 0.9434, 0.5889, 0.9436], ["N", 0.6551, 0.7847, 0.9612], ["B", 0.545, 0.5531, 0.7617], ["B", 0.0027, 0.7539, 0.643], ["B", 0.0003, 0.6595, 0.8188], ["O", 0.0477, 0.2312, 0.6661], ["Si", 0.6355, 0.122, 0.819], ["B", 0.3718, 0.3487, 0.9491], ["O", 0.9557, 0.4014, 0.7308], ["O", 0.1453, 0.236, 0.8751], ["B", 0.0674, 0.4958, 0.7472], ["Si", 0.1605, 0.8702, 0.8341], ["O", 0.6824, 0.85, 0.6269], ["O", 0.0623, 0.817, 0.7455], ["O", 0.5552, 0.6348, 0.8248], ["O", 0.261, 0.8974, 0.885], ["Si", 0.9298, 0.1058, 0.6467], ["O", 0.7452, 0.5148, 0.6709], ["N", 0.4038, 0.8191, 0.9226], ["O", 0.5586, 0.5097, 0.6264], ["O", 0.3156, 0.1387, 0.6246], ["N", 0.4834, 0.492, 0.9628], ["N", 0.8994, 0.5199, 0.808], ["B", 0.4544, 0.9174, 0.7168], ["O", 0.1691, 0.2082, 0.8165], ["O", 0.2856, 0.0048, 0.6728], ["N", 0.7347, 0.0379, 0.8241], ["B", 0.6835, 0.0699, 0.8935], ["N", 0.4507, 0.4105, 0.8673], ["O", 0.1238, 0.312, 0.9669], ["Si", 0.425, 0.3192, 0.8966], ["B", 0.3105, 0.6376, 0.818], ["N", 0.137, 0.8379, 0.6274], ["O", 0.3155, 0.6268, 0.627], ["Si", 0.84, 0.815, 0.9494], ["O", 0.3282, 0.9153, 0.8299], ["O", 0.6788, 0.7146, 0.6668], ["O", 0.1923, 0.4967, 0.7521], ["Si", 0.1084, 0.1295, 0.8482], ["O", 0.9788, 0.0545, 0.7147], ["B", 0.679, 0.3849, 0.9332], ["O", 0.9831, 0.7235, 0.671], ["B", 0.6401, 0.5968, 0.8087], ["N", 0.6893, 0.5236, 0.8267], ["N", 0.6693, 0.3099, 0.9612], ["N", 0.8655, 0.6782, 0.963], ["O", 0.0983, 0.6702, 0.9265], ["O", 0.5216, 0.8806, 0.7361], ["O", 0.7913, 0.2606, 0.6724], ["B", 0.1584, 0.3394, 0.6816], ["O", 0.6902, 0.955, 0.9115], ["O", 0.2182, 0.8453, 0.966], ["Si", 0.5655, 0.8198, 0.9275], ["B", 0.2747, 0.5822, 0.8661], ["Si", 0.6945, 0.1684, 0.949], ["B", 0.7214, 0.8502, 0.6558], ["B", 0.2486, 0.4909, 0.6399], ["O", 0.3357, 0.2229, 0.9649], ["N", 0.8166, 0.9787, 0.6709], ["O", 0.7159, 0.9625, 0.7664], ["N", 0.0345, 0.6086, 0.7608], ["O", 0.4388, 0.9796, 0.6264], ["N", 0.6833, 0.284, 0.8254], ["Si", 0.5856, 0.5476, 0.8525], ["B", 0.8707, 0.6062, 0.6872], ["O", 0.9619, 0.4611, 0.6272], ["N", 0.5138, 0.0414, 0.6966], ["N", 0.8551, 0.1888, 0.9631], ["N", 0.3121, 0.3414, 0.9211], ["O", 0.6565, 0.6178, 0.7786], ["Si", 0.2609, 0.3955, 0.7417], ["B", 0.5575, 0.6231, 0.9474], ["O", 0.5614, 0.02, 0.9652], ["O", 0.0251, 0.2837, 0.9213], ["O", 0.9475, 0.2116, 0.7877], ["O", 0.8033, 0.1277, 0.8743], ["B", 0.669, 0.9739, 0.7406], ["B", 0.6991, 0.7102, 0.901], ["B", 0.8958, 0.5061, 0.7781], ["O", 0.363, 0.7282, 0.868], ["O", 0.2404, 0.4758, 0.6687], ["B", 0.7508, 0.4317, 0.8215], ["O", 0.3006, 0.6518, 0.9655], ["N", 0.8425, 0.171, 0.6252], ["O", 0.0444, 0.7048, 0.8467], ["B", 0.9997, 0.2614, 0.9499], ["O", 0.7003, 0.3036, 0.7183], ["O", 0.9465, 0.9881, 0.79], ["B", 0.8545, 0.0335, 0.702], ["B", 0.3971, 0.8844, 0.8079], ["Si", 0.8237, 0.0388, 0.7932], ["O", 0.8538, 0.6846, 0.6265], ["Si", 0.2535, 0.7453, 0.9438], ["B", 0.2634, 0.0255, 0.878], ["O", 0.8316, 0.7968, 0.9152], ["O", 0.9337, 0.0399, 0.8472], ["O", 0.7032, 0.6813, 0.8734], ["O", 0.2122, 0.4974, 0.8891], ["N", 0.4381, 0.486, 0.7444], ["B", 0.095, 0.1776, 0.7263], ["B", 0.8232, 0.4168, 0.7316], ["B", 0.9931, 0.6754, 0.7358], ["Si", 0.8194, 0.3063, 0.6396], ["N", 0.8889, 0.5817, 0.7158], ["B", 0.3614, 0.9755, 0.6923], ["N", 0.3568, 0.7428, 0.7997], ["O", 0.9941, 0.0273, 0.6251], ["O", 0.2508, 0.5324, 0.8372], ["N", 0.1828, 0.3098, 0.7095]]}, "definitions": "The barrier for holes is the channel's valence edge less the insulator's, and that for electrons is the insulator's conduction edge less the channel's. By our own rule, the glass's valence edge passes over one filled level for every 20 anions, which in oxides usually puts it 0.2 to 0.7 eV under the highest, and with nitrogen can put it further. Its conduction edge passes over up to as many empty levels that are spread over fewer than ten atoms.", "run_times": ["r²SCAN and HSE06 on the channel's crystal (8 atoms): 8 s on 16 vCPUs (Intel Xeon).", "melt, quench and vibrations of the glass with PET-MAD, 6 runs (129 atoms): 2,618 to 5,615 s each on 4 vCPUs (AMD EPYC).", "r²SCAN relaxation of the glass in the DFT code, 6 runs (129 atoms): 189 to 441 s each on 16 vCPUs (AMD EPYC, Intel Xeon).", "levels of the glass in the DFT code, once with HSE06 and twice with dielectric-dependent PBE0, 6 runs (129 atoms): 208 to 407 s each on 16 vCPUs (AMD EPYC).", "melt and quench of the insulator on the channel with PET-MAD, 10 runs (302 atoms): 709 to 1,896 s each on 16 vCPUs (AMD EPYC, Intel Xeon).", "r²SCAN relaxation of the stack in the DFT code, 10 runs (398 atoms): 198 to 577 s each on 16 vCPUs (AMD EPYC, Intel Xeon)."]}